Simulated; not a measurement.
{"step": "Si3H8* → SiH3SiHSiH3* + H*", "covered_by": "PF3*, 7 in the cell, or 4.4 a nm²", "face": "MnP-type RhSi(011)", "about": "Part of a network of reactions for the thermal atomic layer deposition of RhSi on itself. The slab was cut from the crystal at rev-vdW-DF2's lattice (a = 5.570, b = 3.107, c = 6.393 Å), and is 7.0 Å thick, with its lowest 50% of atoms held and Si outermost. In rev-vdW-DF2 it had the lowest surface energy of 38 endings of 9 low-index faces that aren't polar, each in its smallest cell, at chemical potentials midway between those of the film's equilibria with its two neighbouring solids. In rev-vdW-DF2's tests of this slab with Cl, CO and an adatom, a finer k-mesh than the energies' moved an energy of adsorption by up to 0.02 eV (1.2%), and more held layers by 0.05 eV (3.8%), where the percentages are of those energies' mean size. The film is taken to be this form of the crystal, though it may grow in another, or be amorphous.", "method": "Plane-wave PAW DFT in our DFT code. rev-vdW-DF2 made the structures and vibrations, from starts that learned potentials proposed, and r²SCAN+rVV10, optB88-vdW and RPBE are single points on those structures. optB88-vdW is close kin to rev-vdW-DF2, so their agreement shows little. RPBE has no dispersion, so it binds large fragments too weakly, to the slab and to each other. A star marks what is adsorbed. Energies are electronic, with no zero-point energy unless they say so. PET-MAD ran with D3 dispersion. The slab is Rh48Si48, with its lowest 48 atoms held, in a cell of 1.58 nm² by 27.5 Å, with a dipole correction. Its k-mesh is 2×2 shifted for structures and 2×2 shifted for energies, which are extrapolated from a Gaussian smearing of 0.2 eV. Each energy had a search for lower electronic states. rev-vdW-DF2's also tested for a magnet, and the other methods have spin only where it found one. In a bond or a structure the slab's atoms are marked (s) and the layer's (l), and z is from the slab's highest atom under the layer alone. Atoms count as bonded within 1.22 times the sum of their covalent radii plus 0.1 Å, and hollows of different stacking aren't told apart. Wavenumbers are with the slab held still, so by the reduced mass the stretch of a bond to one of its atoms is too low, by up to about half where that atom is much the lighter. The layer is held still too, so the stretch of a heavy atom's bond to one of its light atoms can be several times too low. The layer's copies are spectators, and whatever the equation names is added to them. Every structure has that same count, which stay whole on the slab but are arranged anew, and its energy is taken against the layer alone, as its own search arranged it, which needn't be the lowest way. What is added can squeeze the spectators into the rest of a small cell, which can cost more than on a wide face at this coverage. Only a metal atom that is added, bare or in a complex, may bond to spectators, and not if one of its ligands is their like. Any other bond to one counts as another species, and so as another step. Whether such a layer would form, or last at a process's temperature, isn't tested here. Each reactant and product is at its lowest found, in a cell of its own with the whole layer. But Si3H8* was sought by landing the free molecule, so a lower form may lie behind a barrier. A path may pass through such a form, and the values still count from the given one.", "the_layer_alone_in_rev-vdW-DF2": {"copies_by_their_bonds": {"P to 1 Rh": 7}}, "search": "The learned potential PET-MAD began 18 scans and 40 guesses with the bonds half made, tried tops in 96 further arrangements of the spectators, and refined the lowest. A further search put DFT's top on the clean face among the spectators. DFT tried only the lowest few paths, and a lower one may exist. Moves between sites, of the spectators too, are taken to be faster than the step.", "known_errors": ["Against 15 barriers of small molecules on Ru, Rh, Ir and NiAl, derived from measurements (three are those of functionals that match molecular beams, one of them RPBE), the mean absolute error was 0.41 eV (46% of the mean size) in rev-vdW-DF2, 0.50 (55%) in r²SCAN+rVV10, 0.35 (39%) in optB88-vdW and 0.16 (18%) in RPBE. On average rev-vdW-DF2 put the 7 from the gas 0.56 eV (77%) too low, the 5 splittings on the surface 0.29 eV (31%) too low and the 3 recombinations 0.28 eV (22%) too high. In rev-vdW-DF2, 29 differences between them of over 0.2 eV (0.87 on average) were 58% off, and 86% had the right sign. So rev-vdW-DF2 missed our pass mark (0.2 eV and 25%, with differences under 50% off and 85% right in sign). RPBE met it. Trends between faces are barely tested. No measured case had a halogen, a precursor or a large ligand, or was on Mo or a silicide.", "That check is of clean faces. Among spectators only two values were checked, water's binding among O on Ru and CO's barrier to burning among O on Rh (with 0.44 of a layer, against the measured 0.5), and the mean absolute error was 0.18 eV (20% of the mean size) in rev-vdW-DF2, 0.33 (37%) in r²SCAN+rVV10, 0.18 (21%) in optB88-vdW and 0.27 (30%) in RPBE. These are too few for a pass.", "A lower arrangement may exist. A fragment that is no step's reactant has seldom had such a start.", "Of 161 random states and tops on covered faces, a search twice as long from another seed found one lower by over 0.1 eV for 29 (18%), by 1.12 eV at most, and only a higher one for 25. It found one for 1 of the 2 that had none.", "In 14 random cases with no spin in the narrower cells, VASP's r²SCAN+rVV10 gave the saddles' heights over their two ends within 0.008 eV of this program's on average (1.0% of their mean size), and 0.04 eV at worst."], "outcome": "The top is a saddle that was converged on DFT's forces, with a negative curvature along its mode. DFT relaxations from its two sides gave the structures before and after it. Those could stop at 0.05 eV/Å, so either may be a shelf and no true minimum.", "top_above_the_reactants_eV": {"covered": {"rev-vdW-DF2": 0.52, "r²SCAN+rVV10": 0.28, "optB88-vdW": 0.62, "RPBE": 1.7, "range": "1.42 eV, 182% of their mean size (0.34 eV without RPBE)"}, "clean": {"r²SCAN+rVV10": 0.99, "optB88-vdW": 0.59, "RPBE": 0.51}}, "top_above_the_free_molecule_eV": {"covered": {"rev-vdW-DF2": 0.13, "r²SCAN+rVV10": -0.14, "optB88-vdW": 0.04, "RPBE": 1.9, "range": "2.04 eV, 369% of their mean size (0.27 eV without RPBE)", "signs": "differ"}, "clean": {"r²SCAN+rVV10": -0.36, "optB88-vdW": -0.29, "RPBE": 0.69}}, "top_above_the_products_eV": {"covered": {"rev-vdW-DF2": 0.37, "r²SCAN+rVV10": 0.47, "optB88-vdW": 0.44, "RPBE": 0.23, "range": "0.24 eV, 64% of their mean size (0.10 eV without RPBE)"}, "clean": {"r²SCAN+rVV10": 2.25, "optB88-vdW": 1.77, "RPBE": 1.69}}, "reaction_energy_eV": {"covered": {"rev-vdW-DF2": 0.15, "r²SCAN+rVV10": -0.2, "optB88-vdW": 0.18, "RPBE": 1.47, "range": "1.67 eV, 334% of their mean size (0.38 eV without RPBE)", "signs": "differ"}}, "rise_of_the_top_from_the_clean_face_eV": {"r²SCAN+rVV10": 0.22, "optB88-vdW": 0.33, "RPBE": 1.21, "signs": "agree"}, "rates": {"about": "By transition-state theory, at kT/h over the highest in free energy of the top and the two sides, with no tunnelling, diffusion or count of equivalent paths. Where two fragments meet, a constant is per site, and is to be multiplied by both coverages. The adsorbate's atoms vibrate harmonically on a rigid slab, with imaginary modes and those under 50 cm⁻¹ raised to that, which understates the entropy of what is loosely bound. They leave out the layer's own vibrations and the entropy of its arrangements.", "°C": [200, 300, 400], "forward": {"rev-vdW-DF2_zero_point_change_to_the_top_eV": -0.01, "rev-vdW-DF2_prefactor_over_the_top_at_300_°C_per_s": "3.5e+10", "log10_rate_constant_per_s": {"rev-vdW-DF2": [5.1, 6.1, 6.7], "r²SCAN+rVV10": [7.7, 8.2, 8.5], "optB88-vdW": [4.1, 5.2, 6.0], "RPBE": [-7.5, -4.4, -2.2], "range": [15.2, 12.6, 10.7], "range_without_RPBE": [3.6, 3.0, 2.5]}}, "backward": {"rev-vdW-DF2_zero_point_change_to_the_top_eV": -0.02, "rev-vdW-DF2_prefactor_over_the_top_at_300_°C_per_s": "5.7e+12", "log10_rate_constant_per_s": {"rev-vdW-DF2": [9.1, 9.7, 10.2], "r²SCAN+rVV10": [7.9, 8.8, 9.4], "optB88-vdW": [8.3, 9.1, 9.7], "RPBE": [10.5, 10.9, 11.2], "range": [2.6, 2.1, 1.8], "range_without_RPBE": [1.2, 0.9, 0.8]}}, "from_the_gas": {"about": "Of an ideal gas that is trapped at every collision, and then either leaves or takes this step, on 15 sites a nm². It assumes a free way to where the path begins, which may be a ready hole in the layer, so the real chance may be orders of magnitude lower.", "collisions_per_site_and_s_at_10_Pa": [8400.0, 7600.0, 7000.0], "log10_chance_per_collision_if_the_way_in_is_free": {"rev-vdW-DF2": [-8.2, -7.8, -7.5], "r²SCAN+rVV10": [-5.3, -5.4, -5.5], "optB88-vdW": [-7.3, -7.0, -6.8], "RPBE": [-27.0, -23.3, -20.7], "range": [21.7, 17.9, 15.2], "range_without_RPBE": [2.9, 2.4, 2.0]}}}, "in_rev-vdW-DF2": {"apart": {"Si3H8*": "it lies clear of the slab", "H*": "H to 1 Si", "SiH3SiHSiH3*": "Si to 1 Si"}, "along_the_path": {"before": {"eV_against_the_top_on_the_structures_mesh": -0.55, "parting_Si5–H7_Å": 1.5, "bonded": "it lies clear of the slab"}, "top": {"eV_against_the_top_on_the_structures_mesh": 0.0, "parting_Si5–H7_Å": 1.92, "bonded": "Si to 1 Rh; H to 1 Rh"}, "after": {"eV_against_the_top_on_the_structures_mesh": -0.07, "parting_Si5–H7_Å": 2.5, "bonded": "Si to 1 Rh; H to 2 Rh"}}, "at_the_top": {"bonds_to_the_slab_Å": {"Si5–Rh(s)": [2.56], "H7–Rh(s)": [1.68]}, "own_bonds_Å": {"Si1–H2": 1.48, "Si1–H3": 1.49, "Si1–H4": 1.5, "Si1–Si5": 2.37, "Si5–H6": 1.5, "Si5–Si8": 2.38, "Si8–H9": 1.48, "Si8–H10": 1.49, "Si8–H11": 1.49}, "bader_charge_e": 0.15, "bader_charges_e": {"Si1": 2.0, "Si5": 0.83, "Si8": 1.98}, "work_function_eV": {"the_layer_alone": 5.37, "with_it": 5.35}, "wavenumbers_cm-1": "146i 80 90 121 132 163 193 248 273 367 386 414 448 476 513 540 561 694 713 837 866 915 938 944 949 1599 2129 2146 2153 2167 2172 2216 2252", "to_the_nearest_spectators_Å": ["H2–F(l) 2.38", "H9–F(l) 2.40", "Si8–F(l) 2.88"]}}, "notes": ["Si3H8* is bound differently on the clean face (Si to 1 Rh and 1 Si; H to 1 Rh (×2); H to 1 Si (×2); Si to 1 Rh), so the two faces' values are of unlike states.", "In RPBE the reactant lies above the free molecule at this structure, so barriers and rates from that state mean little there."], "doubts": ["Some of these results are doubtful; see the notes after them."], "notes_on_the_results": {"doubts": ["On PET-MAD 8 of 56 starts of Si3H8* broke up, so it may split where it reaches the slab, as most of those starts put it in a ready hole in the layer. Its state is only the lowest that stayed whole.", "In rev-vdW-DF2 3 of 5 starts of Si3H8* on the clean face didn't stay as they were. The lowest of those became SiH3SiHSiH3* + H*, 0.37 eV below the given state, which may be short-lived.", "On PET-MAD 14 of 48 starts of Si3H8* on the clean face broke up, so it may split as it lands. Its state is only the lowest that stayed whole.", "In rev-vdW-DF2 2 of 6 starts of SiH3SiHSiH3* didn't stay as they were. The lowest of those bonded to a spectator, or changed or pushed off one, 0.51 eV below the given state, which may be short-lived."]}, "run_times": ["a search for a fragment's layers with the learned potential PET-MAD (144 atoms): 4,945 s on 16 vCPUs (AMD EPYC).", "anneals by molecular dynamics, and relaxations with a learned potential, and not DFT (124 atoms): 67 s on one shared H100.", "relaxations with a learned potential, and not DFT (124 atoms): 1 s on one shared H100.", "rev-vdW-DF2 relaxation of a slab in our DFT code, 5 runs (124 atoms): 134 to 381 s each on 16 vCPUs (AMD EPYC, Intel Xeon).", "rev-vdW-DF2 single point on a slab in our DFT code, with a search for lower electronic states, 4 runs (124 to 135 atoms): 41 to 423 s each on 16 vCPUs (AMD EPYC).", "a search for a fragment's poses with the learned potential PET-MAD (107 atoms): 366 s on 16 vCPUs (AMD EPYC).", "a search for a step's saddles with the learned potential PET-MAD, 3 runs (107 to 135 atoms): 1,312 to 3,262 s each on 16 vCPUs (AMD EPYC).", "a search for a fragment's poses among spectators with the learned potential PET-MAD (135 atoms): 1,029 s on 16 vCPUs (Intel Xeon).", "rev-vdW-DF2 search for a saddle and its ends in our DFT code, with the learned potential PET-MAD choosing the steps, 2 runs (135 atoms): 212 to 848 s each on 16 vCPUs (AMD EPYC).", "r²SCAN+rVV10 single point on a slab in our DFT code, with a search for lower electronic states, 2 runs (124 to 135 atoms): 163 to 258 s each on 16 vCPUs (AMD EPYC, Intel Xeon).", "optB88-vdW single point on a slab in our DFT code, with a search for lower electronic states, 2 runs (124 to 135 atoms): 46 to 50 s each on 16 vCPUs (AMD EPYC).", "RPBE single point on a slab in our DFT code, with a search for lower electronic states, 2 runs (124 to 135 atoms): 51 to 73 s each on 16 vCPUs (AMD EPYC, Intel Xeon).", "rev-vdW-DF2 force constants of an adsorbate by finite differences in our DFT code, 2 runs (135 atoms): 892 to 1,937 s each on 16 vCPUs (AMD EPYC, Intel Xeon)."]}